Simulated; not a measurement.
{"formula": "Cs2GeS4", "space_group": "C2/m", "property": "dielectric response", "method": {"name": "r²SCAN perturbation theory for the field, and r²SCAN+rVV10 finite displacements for the vibrations, at 0 K", "program": "dft", "known_error": "In our tests against measurements, in r²SCAN, electronic permittivities of main-group and closed-shell compounds were typically 4% too high (65 crystals), and static ones under 20 were 4% off (85, mostly measured at room temperature)."}, "notes": ["The indices and the reflectance, at normal incidence, hold well below the gap and above the vibrations, and the polarisability is by Clausius and Mossotti's relation. A single permittivity is a mean over directions, and the single index and the reflectance follow from the mean electronic permittivity. The principal indices are listed lowest first, and the birefringence is their spread.", "Tensors have x along a and y in the plane of a and b, and a Born tensor is that of the atom at its site's listed position, with a row for each direction of the field. An element's sites are numbered in the structure's order.", "The listed frequencies are harmonic, at Γ and transverse, with each degenerate set given once. Stability away from Γ wasn't calculated.", "The remaining notes are on the crystal's structure and ground state.", "The gap in r²SCAN+rVV10 is typically 20 to 30% too narrow, by our tests."], "caution": "The crystal's structure or ground state is in some doubt; see the notes after the results.", "values": {"static_permittivity": 6.28, "electronic_permittivity": 3.68, "ionic_permittivity": 2.61, "refractive_index": 1.92, "principal_refractive_indices": [1.845, 1.885, 2.02], "birefringence": 0.175, "reflectance_below_the_gap": 0.099, "electronic_polarisability_Å3_per_formula_unit": 25.0, "static_permittivity_tensor": [[6.49, 0, 0.43], [0, 6.17, 0], [0.43, 0, 6.2]], "electronic_permittivity_tensor": [[3.93, 0, 0.24], [0, 3.4, 0], [0.24, 0, 3.71]], "born_charges_e": [{"site": "Cs1", "mean": 1.35, "tensor": [[1.15, 0, 0.23], [0, 1.37, 0], [0.13, 0, 1.53]]}, {"site": "Cs2", "mean": 1.33, "tensor": [[1.52, 0, -0.21], [0, 1.23, 0], [-0.15, 0, 1.22]]}, {"site": "Ge", "mean": 2.29, "tensor": [[2.48, 0, 0.25], [0, 1.76, 0], [-0.4, 0, 2.63]]}, {"site": "S1", "mean": -1.73, "tensor": [[-2.45, 0, -0.31], [0, -1.23, 0], [-0.43, 0, -1.51]]}, {"site": "S2", "mean": -1.59, "tensor": [[-1.56, 0, 0.23], [0, -1.16, 0], [0.67, 0, -2.05]]}, {"site": "S3", "mean": -0.82, "tensor": [[-0.57, -0.02, -0.09], [0.27, -0.99, -0.18], [0.09, -0.27, -0.91]]}], "infrared_active_frequencies_cm-1": [48, 54, 61, 74, 79, 92, 108, 110, 135, 167, 169, 187, 230, 330, 341, 397, 455, 475], "permittivity_that_each_adds": [0.0, 0.02, 0.06, 0.67, 0.61, 0.37, 0.0, 0.05, 0.06, 0.23, 0.04, 0.12, 0.07, 0.07, 0.02, 0.09, 0.12, 0.0], "other_optical_frequencies_cm-1": [39, 47, 47, 54, 56, 63, 64, 87, 90, 112, 113, 145, 164, 172, 186, 203, 310, 327, 408, 452, 487], "highest_polar_longitudinal_frequency_cm-1": 476}, "structure": {"cell": {"a": 14.688, "b": 7.335, "c": 9.768, "beta": 122.42}, "sites": [["Cs", "4i", 0.0841, 0, 0.3493], ["Cs", "4i", 0.336, 0, 0.2122], ["Ge", "4i", 0.3427, 0, 0.7968], ["S", "4i", 0.1858, 0, 0.765], ["S", "4i", 0.3744, 0, 0.6067], ["S", "8j", 0.0795, 0.2559, 0.0306]], "relaxed_in": "r²SCAN+rVV10", "starting_structure": "a measured one from the Crystallography Open Database"}, "ground_state": {"method": "r²SCAN+rVV10", "program": "dft", "energy_above_hull_meV_per_atom": 0, "magnetic_order": "none"}, "notes_on_the_results": {"notes": ["Of the 2.61 that the ions add to the mean permittivity, 0.67 comes from the vibration at 74 cm⁻¹ (kinetic energy 44% Cs, 33% S and 24% Ge), 0.61 from that at 79 cm⁻¹ (47% Cs, 32% S and 20% Ge) and 0.37 from that at 92 cm⁻¹ (47% Cs, 28% S and 25% Ge). The polar vibrations' mean frequency, weighted by what each adds and taken over inverse squares, is 93 cm⁻¹. That leaves out those under 74 cm⁻¹, which together add only 0.08.", "The lowest optical vibration's kinetic energy is 57% Cs, 27% S and 16% Ge, and the highest one's 98% S.", "The structure's symmetry forbids piezoelectricity.", "The remaining notes are on the crystal's structure and ground state.", "Learned potentials relaxed some other structures of this formula and put them higher, and DFT didn't calculate them, so one may still be lower."]}, "run_times": {"this_property": ["r²SCAN+rVV10 finite-difference Γ-point phonons with their ground state (14 atoms, 36 k-points): 96 s on 16 vCPUs (AMD EPYC).", "r²SCAN DFPT permittivity and Born charges with their ground state (14 atoms, 36 k-points, further k-points of its own for the field's response): 20 s on 16 vCPUs (AMD EPYC).", "Together these used 31 vCPU-minutes."]}}